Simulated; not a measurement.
{"material": "amorphous Si₉₅Al₅ oxynitride with 24% N", "family": "silicate glasses and oxynitrides", "design": {"base": "Si", "second": "Al", "second_percent": 5, "third": null, "third_percent": 0, "fourth": null, "fourth_percent": 0, "nitrogen": 24}, "nominal_atomic_percent": {"Al": 1.81, "N": 15.32, "O": 48.5, "Si": 34.38}, "method": "One cell of this glass, which learned potentials quenched from the melt and DFT then relaxed. One cell's values scatter about the glass's. Springs kept the hot anions from pairing. So fast a quench leaves more disorder than a real glass has, and the composition may really crystallise or unmix. VASP then calculated the cells in r²SCAN+rVV10 at one k-point, without spin. A cell counts as relaxed if no force is over 0.15 eV/Å. A learned potential proposes how the ions follow a strain or a field, and directions in which it slides are pinned. That can leave one cell's modulus a fifth too high. The moduli are Voigt's averages, an upper bound. Neighbours are counted within 1.32 times the cation's usual distance to its three nearest anions, and their means are over the cations. The mean bond length averages each kind of bond's median. The formation energy is from the elements' crystals and molecules, whose runs had their own cutoff and k-meshes, with no correction. The electrons' responses are plain r²SCAN's. The spectrum is of independent electrons on a finer mesh, with the empty bands raised by HSE06's shift. Tauc's line is fitted where α is 30,000 to 200,000 per cm, and no gap is given where it ends well below the cells' lowest transitions. The index is at 633 nm, from ε∞ in a finite field, with that spectrum's dispersion.", "check_against_measurements": {"summary": "Against measurements on dense films and bulk glasses of oxides and oxynitrides, this method's mean error, and its root-mean-square error in a change, were: density 1% low and 5% (45 cases); Young's modulus 18% low and 21% (29 cases); index 1% high and 3% (34 cases); dielectric constant κ 3% low and 37% (76 cases); Tauc gap 13% low and 23% (31 cases, and 1 with no value). Over amorphous materials of all sorts, they were 1% high and 2% for 50 bond lengths, and 1% high and 13% for 53 coordination numbers. No formation energy or thermal conductivity was compared.", "properties": {"density": {"bar": "met", "least_change_taken_as_resolved": "12%"}, "Young's modulus": {"bar": "missed, with an error in a change of 21% (23% among films), against a bar of 11% and 64% for predicting no change", "least_change_taken_as_resolved": "26%"}, "refractive index": {"bar": "missed, with an error in a change of 4.1% among films, against a bar of 3.5% and 19% for predicting no change", "least_change_taken_as_resolved": "7%"}, "dielectric constant κ": {"bar": "missed, with an error in a change of 37% (45% among films), against a bar of 15% and 90% for predicting no change", "least_change_taken_as_resolved": "57%"}, "Tauc gap": {"bar": "missed, with an error in a change of 23%, against a bar of 9% and 39% for predicting no change", "least_change_taken_as_resolved": "26%"}, "mean bond length": {"bar": "missed, with an error in a change of 2.7% among films, against a bar of 2% and 22% for predicting no change", "least_change_taken_as_resolved": "4%"}, "mean coordination number": {"bar": "missed, with an error in a change of 13% (15% among films), against a bar of 10% and 69% for predicting no change", "least_change_taken_as_resolved": "17%"}}}, "atoms_in_the_cell": {"Al": 1, "N": 15, "O": 49, "Si": 35}, "density_g_per_cm3": 2.499, "youngs_modulus_gpa": 102.531, "mean_coordination": 3.972, "mean_bond_length_angstrom": 1.662, "formation_energy_ev_per_atom": -2.461, "static_dielectric_constant": 5.119, "refractive_index": 1.602, "tauc_gap_ev": 6.063, "bulk_modulus_gpa": 59.317, "shear_modulus_gpa": 42.301, "electronic_dielectric_constant": 2.528, "hse06_gap_between_levels_at_gamma_ev": 5.411, "failures": [], "structure_from_the_learned_potential": {"cubic_cell_side_angstrom": 11.013, "positions_angstrom": {"Al": [[1.073, 0.33, 5.129]], "N": [[6.035, 8.601, 5.242], [6.532, 0.887, 7.299], [10.328, 4.932, 1.231], [2.835, 7.154, 5.538], [5.929, 1.674, 2.074], [1.919, 9.914, 4.296], [3.137, 4.792, 7.345], [3.414, 3.836, 9.993], [4.126, 0.579, 6.98], [10.6, 7.726, 0.704], [5.143, 5.833, 6.002], [1.298, 0.265, 6.925], [0.662, 5.785, 6.617], [9.016, 1.807, 6.444], [4.801, 3.017, 5.873]], "O": [[10.545, 0.69, 4.51], [6.098, 4.385, 2.37], [2.072, 6.983, 8.34], [8.072, 8.338, 1.481], [0.992, 8.759, 6.584], [10.388, 6.125, 9.472], [8.709, 4.278, 3.314], [1.786, 9.074, 1.76], [9.61, 5.862, 5.12], [4.427, 7.621, 9.136], [1.18, 0.563, 2.189], [0.509, 7.481, 4.383], [9.67, 4.491, 7.531], [0.594, 4.943, 3.73], [10.209, 2.229, 2.012], [2.517, 9.493, 8.681], [1.684, 3.857, 1.419], [2.437, 2.324, 8.182], [3.168, 4.615, 4.529], [5.891, 3.433, 10.899], [10.977, 9.934, 8.827], [3.665, 10.943, 2.323], [8.314, 6.199, 0.058], [3.61, 2.248, 0.916], [9.931, 10.325, 1.909], [7.283, 6.385, 4.76], [4.98, 1.463, 9.446], [7.925, 2.887, 8.336], [1.597, 6.432, 1.823], [7.769, 4.088, 5.79], [5.473, 3.906, 8.294], [8.075, 3.173, 1.076], [5.577, 9.85, 8.731], [0.932, 4.305, 8.898], [10.683, 0.698, 10.875], [2.292, 2.028, 5.478], [6.796, 8.076, 10.127], [8.812, 0.441, 8.883], [8.302, 10.422, 5.329], [5.785, 0.782, 4.687], [3.68, 2.307, 3.428], [4.575, 6.461, 3.359], [6.908, 10.29, 3.139], [6.592, 7.469, 7.558], [9.101, 9.644, 10.573], [2.273, 7.755, 10.719], [3.923, 5.023, 1.268], [8.14, 1.527, 3.805], [5.955, 6.76, 1.203]], "Si": [[8.285, 5.127, 4.641], [4.198, 1.454, 2.17], [0.815, 5.051, 2.104], [9.054, 0.876, 5.024], [2.271, 6.232, 6.928], [1.29, 7.773, 0.98], [5.391, 1.417, 6.135], [3.461, 3.053, 4.803], [2.59, 1.285, 7.001], [7.249, 7.353, 0.468], [6.324, 7.117, 5.93], [2.874, 8.012, 9.265], [4.766, 4.434, 6.922], [9.938, 6.195, 0.056], [1.639, 8.41, 5.113], [7.003, 9.703, 4.654], [9.354, 3.648, 1.931], [0.16, 5.985, 4.96], [10.904, 5.29, 8.135], [6.498, 3.164, 1.348], [5.239, 0.335, 8.285], [1.187, 9.855, 7.776], [8.066, 1.34, 7.81], [2.162, 10.338, 2.656], [3.104, 3.778, 0.654], [10.712, 0.743, 1.518], [9.947, 10.738, 9.768], [5.89, 8.248, 8.815], [3.94, 6.065, 4.784], [9.468, 9.027, 1.004], [5.145, 5.676, 2.061], [8.649, 3.427, 6.971], [4.961, 3.105, 9.634], [6.735, 0.888, 3.328], [2.441, 3.871, 8.619]]}}, "structure_relaxed_by_dft": {"cubic_cell_side_angstrom": 11.002, "positions_angstrom": {"Al": [[1.088, 0.366, 5.122]], "N": [[6.007, 8.608, 5.249], [6.535, 0.878, 7.282], [10.326, 4.922, 1.228], [2.83, 7.153, 5.539], [5.929, 1.659, 2.052], [1.933, 9.918, 4.314], [3.131, 4.799, 7.34], [3.403, 3.83, 9.985], [4.13, 0.567, 6.971], [10.591, 7.724, 0.719], [5.138, 5.829, 5.988], [1.279, 0.278, 6.927], [0.652, 5.79, 6.606], [9.004, 1.824, 6.432], [4.793, 3.012, 5.855]], "O": [[10.543, 0.707, 4.499], [6.098, 4.37, 2.38], [2.052, 6.977, 8.339], [8.057, 8.323, 1.492], [0.967, 8.75, 6.581], [10.384, 6.129, 9.472], [8.701, 4.279, 3.308], [1.794, 9.054, 1.784], [9.589, 5.878, 5.104], [4.418, 7.619, 9.107], [1.193, 0.559, 2.201], [0.516, 7.48, 4.366], [9.64, 4.514, 7.518], [0.589, 4.932, 3.73], [10.209, 2.227, 2.029], [2.512, 9.489, 8.662], [1.684, 3.824, 1.44], [2.47, 2.332, 8.153], [3.148, 4.611, 4.533], [5.885, 3.438, 10.888], [10.956, 9.912, 8.83], [3.677, 10.919, 2.327], [8.308, 6.182, 0.076], [3.601, 2.211, 0.888], [9.922, 10.315, 1.929], [7.261, 6.397, 4.729], [4.987, 1.46, 9.438], [7.91, 2.891, 8.333], [1.604, 6.409, 1.806], [7.745, 4.107, 5.785], [5.456, 3.902, 8.28], [8.074, 3.156, 1.074], [5.593, 9.843, 8.744], [0.918, 4.293, 8.872], [10.684, 0.69, 10.879], [2.301, 1.997, 5.448], [6.79, 8.053, 10.118], [8.813, 0.455, 8.881], [8.301, 10.417, 5.318], [5.768, 0.785, 4.668], [3.682, 2.327, 3.388], [4.559, 6.454, 3.348], [6.914, 10.272, 3.13], [6.597, 7.457, 7.546], [9.079, 9.643, 10.582], [2.279, 7.762, 10.715], [3.917, 4.985, 1.279], [8.13, 1.537, 3.794], [5.941, 6.736, 1.193]], "Si": [[8.266, 5.138, 4.626], [4.202, 1.442, 2.152], [0.818, 5.034, 2.105], [9.049, 0.888, 5.012], [2.263, 6.23, 6.925], [1.292, 7.766, 0.987], [5.389, 1.411, 6.123], [3.461, 3.046, 4.778], [2.592, 1.268, 6.995], [7.24, 7.335, 0.473], [6.312, 7.117, 5.917], [2.865, 8.008, 9.254], [4.755, 4.431, 6.906], [9.932, 6.191, 0.065], [1.636, 8.412, 5.116], [7.001, 9.684, 4.65], [9.35, 3.643, 1.929], [0.152, 5.985, 4.95], [10.882, 5.298, 8.126], [6.496, 3.155, 1.344], [5.244, 0.329, 8.276], [1.171, 9.849, 7.769], [8.063, 1.343, 7.8], [2.173, 10.321, 2.671], [3.093, 3.747, 0.653], [10.71, 0.742, 1.536], [9.934, 10.727, 9.771], [5.892, 8.235, 8.804], [3.927, 6.065, 4.776], [9.454, 9.018, 1.021], [5.136, 5.656, 2.06], [8.626, 3.44, 6.965], [4.952, 3.104, 9.624], [6.731, 0.885, 3.317], [2.435, 3.873, 8.607]]}}, "run_times": ["melt and quench on the learned potential PET-MAD-S 1.6 (with VASP's single points, to correct its pressure), 6 runs (100 to 105 atoms): 6,913 to 9,561 s each on 4 vCPUs (AMD EPYC).", "r²SCAN+rVV10 relaxation in VASP, 6 runs (100 to 105 atoms): 264 to 548 s each on 16 vCPUs (AMD EPYC).", "r²SCAN response to a field in VASP, 4 runs (100 to 105 atoms): 899 to 1,549 s each on 16 vCPUs (AMD EPYC).", "r²SCAN+rVV10 force constants in VASP, 4 runs (100 to 105 atoms): 380 to 867 s each on 16 vCPUs (AMD EPYC, Intel Xeon).", "r²SCAN+rVV10 elastic constants in VASP, 6 runs (100 to 105 atoms): 645 to 1,072 s each on 16 vCPUs (AMD EPYC).", "HSE06 levels in VASP, 4 runs (100 to 105 atoms): 84 to 192 s each on 16 vCPUs (AMD EPYC).", "r²SCAN optical spectrum in VASP, 4 runs (100 to 105 atoms): 415 to 784 s each on 16 vCPUs (AMD EPYC).", "r²SCAN response to a field in VASP (again, by damped steps, as the Born charges had missed their sum rule), 2 runs (100 to 102 atoms): 1,937 to 1,994 s each on 16 vCPUs (AMD EPYC)."]}